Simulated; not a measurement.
{"formula": "Yb2Ni12P7", "space_group": "P-6", "property": "sound speeds, the Debye temperature, and rough estimates of the thermal conductivity", "method": {"name": "Christoffel's equation for sound, starting from the crystal as relaxed in PBE+U (U = 6.2 eV on Ni)", "program": "dft", "run_in": "PBE+U", "by_quantity": ["Debye temperature, longitudinal speed of sound, transverse speed of sound: PBE+U, from the elastic constants"], "in_general": "The elastic constants, from strained cells in the ground state's own method, give the speeds and the Debye temperature. Cahill's model gives the conductivity of a glass, and Slack's formula a rough one for the crystal, with no scattering calculated and the anharmonicity guessed from Poisson's ratio. In our test on 51 measured crystals, with r²SCAN's elastic constants, Slack's was typically off by a factor of 2.6, either way. The ground state's own program gives the stresses. Our own scripts fit the elastic constants to them, and apply the published formulas."}, "structure": {"cell": {"a": 9.114, "c": 3.733}, "sites": [["Yb", "1a", 0, 0, 0], ["Yb", "1d", "1/3", "2/3", 0.5], ["Ni", "3j", 0.0941, 0.393, 0], ["Ni", "3j", 0.3894, 0.2123, 0], ["Ni", "3k", 0.0519, 0.7676, 0.5], ["Ni", "3k", 0.5417, 0.1086, 0.5], ["P", "1e", "2/3", "1/3", 0], ["P", "3j", 0.0828, 0.6391, 0], ["P", "3k", 0.2574, 0.0401, 0.5]], "relaxed_in": "PBE+U (U = 6.2 eV on Ni)", "starting_structure": "a calculated one from the Materials Project"}, "values": {"longitudinal_sound_speed_of_a_polycrystal_in_km/s": 5.28, "shear_sound_speed_of_a_polycrystal_in_km/s": 2.7, "Debye_mean_of_the_sound_speeds_in_km/s": 3.02, "highest_sound_speed_in_any_direction_in_km/s": 5.54, "lowest_sound_speed_in_any_direction_in_km/s": 2.5, "acoustic_impedance_of_a_polycrystal_in_MRayl": 41.4, "Debye_temperature_from_the_elastic_constants_in_K": 384, "least_lattice_thermal_conductivity_at_300_K_by_Cahill's_model_in_W/(m_K)": 0.96, "lattice_thermal_conductivity_at_300_K_by_Slack's_formula_in_W/(m_K)": null}, "notes_on_the_results": {"notes": ["Sound, from the elastic constants by the DFT code's PBE+U: in a polycrystal 5.28 km/s lengthwise and 2.70 in shear, from a bulk modulus of 142 GPa, a shear modulus of 57.0 GPa and a density of 7.84 g/cm³. Its acoustic impedance is 41.4 MRayl.", "The three waves' speeds in km/s are 5.54, 2.78 and 2.50 along a; 5.16, 2.50 and 2.50 along c. Over all directions they range from 2.50 to 5.54.", "Debye temperature: 384 K, from a mean speed of 3.02 km/s, which is over the single crystal's directions and weights the slowest waves most.", "Cahill's model gives 0.96 W/(m K) at 300 K for the conductivity that its lattice would have as a glass, which is roughly the least that it could have.", "In PBE+U it is a metal, whose electrons carry and scatter heat, so Slack's estimate is left out."]}, "run_times": {"this_calculation": ["PBE+U relaxation in a fixed cell for the elastic constants, 3 runs (21 atoms, 833 k-points, spin-polarised): from 15 min to 29 min (both of those: 5 steps) on 16 vCPUs, summing to 59 min.", "PBE+U relaxation in a fixed cell for the elastic constants, 2 runs (21 atoms, 833 k-points, spin-polarised): 2.5 h (7 steps) and 2.8 h (8 steps) on 32 vCPUs (AMD EPYC).", "PBE+U relaxation in a fixed cell for the elastic constants, with its SCF unconverged, 2 runs (21 atoms, 833 k-points, spin-polarised): 24 to 43 min each on 32 vCPUs.", "Together these used 219 vCPU-hours."]}}